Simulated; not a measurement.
{"formula": "CdS", "space_group": "P6_3mc", "property": "point defect", "of": {"defect": "F on S's site"}, "method": {"name": "r²SCAN+rVV10 supercell at one k-point, searched from several starting structures in PBEsol, corrected for its size, and set against HSE06's band edges, with the energies of the states that are stable or nearly so from a larger supercell of 96 atoms", "program": "VASP 6.6.1, with our DFT code for the band edges and the permittivity, and pydefect 0.10.1 for the correction", "known_error": "Twenty donors' levels were 0.15 eV from measured ones on average, but the seven deeper than 0.1 eV were 0.4 off and the worst 1.4; formation energies were 0.5 eV off for Schottky and Frenkel pairs, nearly all in halides, and a like calculation of neutral oxygen vacancies was 0.8 eV off; those tests had no larger supercell."}, "notes": ["Charges from +1 to −1 were calculated, in a supercell of 48 atoms whose images lie 10.7 Å apart. There, at one mean-value k-point, away from Γ, VASP relaxed ten defect structures with PBEsol, and then, with r²SCAN+rVV10, the best at each charge that the defect held. A relaxation stops, often at its first step in the second functional, once it is predicted to gain under 4 meV more in the first or 8 meV in the second, and that gain is counted. One that runs out of steps may have up to 50 meV left. The size correction (after Kumagai and Oba) uses a static permittivity of 8.5 to 9.1 by axis.", "Only the nearest neighbours are listed, so longer bonds may be left out.", "The remaining notes are on the crystal's structure and ground state.", "The gap in r²SCAN+rVV10 is typically 20 to 30% too narrow, by our tests."], "values": {"host_band_gap_eV": 2.23, "stable_charges": [1, -1], "transition_levels": [{"charges": "+1/-1", "above_valence_band_eV": 2.03, "below_conduction_band_eV": 0.2}], "formation_energy_with_fermi_level_at_valence_band_top_eV": {"+1": -0.59, "-1": 3.47}, "formation_energy_with_fermi_level_in_mid_gap_eV": 0.52, "growth_for_these_energies": {"favours_the_defect": "most", "chemical_potentials_from_elements_at_0_K_eV": {"F": -3.79, "S": -1.57}, "in_equilibrium_with": ["elemental Cd", "solid CdF₂ from the Materials Project"]}}, "structure": {"cell": {"a": 4.145, "c": 6.733}, "sites": [["Cd", "2b", "1/3", "2/3", 0], ["S", "2b", "1/3", "2/3", 0.377]], "relaxed_in": "r²SCAN+rVV10", "starting_structure": "a measured one from the Crystallography Open Database"}, "ground_state": {"method": "r²SCAN+rVV10", "program": "our DFT code", "energy_above_hull_meV_per_atom": 0, "magnetic_order": "none"}, "notes_on_the_results": {"notes": ["Aligned by the mean electrostatic potential, HSE06's valence-band top lies 0.37 eV below r²SCAN+rVV10's, and its conduction-band bottom 0.26 eV above r²SCAN+rVV10's, whose gap is 1.60 eV with the supercell's settings. Unless it is said below, a deep level stays put while those edges move, so its depth changes by that edge's shift.", "With r²SCAN+rVV10, VASP also relaxed the states that are stable or nearly so in a larger supercell, of 96 atoms whose images lie 13.5 Å apart, and corrected them likewise. That changed their energies by 0.00 eV at +1, −0.07 eV at 0 and −0.02 eV at −1. The results include those changes, while the structures and any other state's energy are the first cell's. Counting from the valence-band top, the first cell alone gave (+1/−1) at 2.04 eV.", "The level (+1/−1) takes more than one electron at once (negative U), and there the charge 0 lies 0.17 eV higher by a hydrogen-like estimate.", "At a charge of +1, it has 3 Cd at 2.34 to 2.37 Å, where S had 4 Cd at 2.53 Å, and lies 0.4 Å off the site. At a charge of −1, it has 3 Cd at 2.23 to 2.45 Å, where S had 4 Cd at 2.53 Å, and lies 1.4 Å off the site, and 2 Cd atoms have moved 0.6 to 0.7 Å towards the defect's site.", "F₂ is taken as no richer than at 1000 K and 1 bar, and all else is at 0 K. With the Fermi level less than 0.59 eV above the valence-band top its energy is below zero, so it would form until it had pushed the Fermi level back."]}, "run_times": {"this_property": ["Our DFT code, r²SCAN single point, 2 runs (4 atoms): 6 s (144 k-points) and 8 s (486 k-points) on 4 vCPUs (AMD EPYC).", "Our DFT code, r²SCAN single point with band energies, 3 runs (4 atoms): from 5 s (144 k-points, bands at 3 k-points) to 6 s (245 k-points, bands at 4 k-points) on 4 vCPUs (AMD EPYC), summing to 17 s.", "Our DFT code, HSE06 single point (4 atoms, 144 k-points): 10 s on 16 vCPUs (AMD EPYC).", "Our DFT code, r²SCAN DFPT Γ-point phonons, permittivity and Born charges with their ground state (4 atoms, 196 k-points, 600-point k-mesh for the density and further k-points of its own for the field's response): 61 s on 4 vCPUs (AMD EPYC).", "pydefect, finite-size charge corrections, 11 runs: 2 to 3 s each on 4 vCPUs (Intel Xeon), summing to 25 s.", "Its runs, timed or not, include those on the perfect crystal, and any on an element, but not those behind its hull of competing phases."]}}